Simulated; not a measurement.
{"formula": "TbHg", "space_group": "Pm-3m", "property": "Bader charges", "method": {"name": "r²SCAN, with Bader's analysis of the density", "program": "our DFT code", "known_error": "In our tests on ten compounds of lanthanides with 4f in the core, our DFT code's charge on the lanthanide was 0.03 to 0.08 e higher than VASP's, and no other element's differed by more."}, "notes": ["A Bader charge is not an oxidation state: in a salt it's usually smaller, and in an alloy it also counts how the atoms share the space.", "Our own script averages the atoms' charges, and gives any maximum of the density on a bond between two like atoms of a non-metal or metalloid to those atoms.", "Electrons between the atoms, as in an electride, count as an atom's unless the density has a maximum there.", "The values leave out spin–orbit coupling.", "The remaining notes are on the crystal's structure and ground state.", "Tb is calculated as trivalent, with its 4f electrons held in the core, so their moment and levels are left out. Its PAW file is pslibrary's, regenerated with an added f projector that was set by agreement with VASP.", "The ground state's values with spin–orbit coupling are our DFT code's without it, plus the changes that VASP finds in r²SCAN, since our DFT code can't add it with our PAW files that hold 4f electrons in the core."], "values": {"mean_charges_e": {"Tb": 1.53, "Hg": -1.53}, "mean_basin_volumes_Å3": {"Tb": 18.9, "Hg": 32.1}}, "structure": {"cell": {"a": 3.707}, "sites": [["Tb", "1a", 0, 0, 0], ["Hg", "1b", 0.5, 0.5, 0.5]], "relaxed_in": "r²SCAN", "starting_structure": "a measured one from the Crystallography Open Database"}, "ground_state": {"method": "r²SCAN", "program": "our DFT code", "energy_above_hull_meV_per_atom": 0, "magnetic_order_without_4f_moments": "none"}, "run_times": {"this_property": ["Our DFT code, r²SCAN single point with Bader charges (2 atoms, 4,394 k-points): 3 s on 4 vCPUs (AMD EPYC)."]}}